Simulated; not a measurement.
{"step": "Hf(NH2)CpCl* → HfCpCl* + NH2*", "abbreviations": {"Cp": "cyclopentadienyl, C5H5"}, "face": "HfN(100)", "about": "Part of a network of reactions for the thermal atomic layer deposition of HfN on itself. The slab was cut from the crystal at rev-vdW-DF2's lattice (a = 4.529 Å), and is 6.9 Å thick, with its lowest 50% of atoms held and Hf and N outermost. In rev-vdW-DF2 it had the lowest surface energy of 6 endings with the film's own formula, of 6 low-index faces that aren't polar, each in its smallest cell. In rev-vdW-DF2's tests of this slab with Cl, CO and an adatom, a finer k-mesh than the energies' moved an energy of adsorption by up to 0.02 eV (1.1%), a wider cell (where the site was the same) by 0.01 eV (0.6%), and more held layers by 0.07 eV (3.0%), where the percentages are of those energies' mean size. Its low work function can bring the program's warning of density in the vacuum, but 7.5 Å more vacuum moved the energies of NH₃, NH₂ and Br by at most 0.001 eV (0.1% of their binding). Vibrations are taken on a rigid slab, so by the reduced mass the stretch of a bond to one of its N, other than H's, can be a quarter or more too low.", "method": "Plane-wave PAW DFT in our DFT code. rev-vdW-DF2 made the structures and vibrations, from starts that learned potentials proposed, and r²SCAN+rVV10, optB88-vdW and RPBE are single points on those structures. optB88-vdW is close kin to rev-vdW-DF2, so their agreement shows little, and RPBE has no dispersion, so it binds large fragments too weakly. A star marks what is adsorbed. Each fragment is alone in its cell on a clean face, where a film that grows is crowded and rough. Energies are electronic, with no zero-point energy unless they say so. The slab is Hf40N40, with its lowest 40 atoms held, in a cell of 1.03 nm² by 25 Å, with a dipole correction. Its k-mesh is 2×2 shifted for structures and 3×3 for energies, which are extrapolated from a Gaussian smearing of 0.2 eV. Each energy had a search for lower electronic states. rev-vdW-DF2's also tested for a magnet, and the other methods have spin only where it found one. Wavenumbers are with the slab held still, so by the reduced mass the stretch of a bond to one of its atoms is too low, by up to about half where that atom is much the lighter. Reactants and products are each at their lowest found, and apart, from runs that aren't among those timed here. Atoms count as bonded within 1.22 times the sum of their covalent radii plus 0.1 Å, and hollows of different stacking aren't told apart.", "search": "The learned potential PET-MAD began 18 scans and 40 guesses with the bonds half made, and refined the lowest, which it also tried at 24 other places. Another learned potential climbed from 32 copies of the lowest tops. DFT tried 2 of the lowest paths, and a lower one may exist. Moves between sites and conformers are taken to be faster than the step. One calculator jumped between all these structures, which is the likely cause of any warning on its trajectory's energy.", "known_errors": ["Against 15 barriers of small molecules on Ru, Rh, Ir and NiAl, derived from measurements (three are those of functionals that match molecular beams, one of them RPBE), the mean absolute error was 0.41 eV (46% of the mean size) in rev-vdW-DF2, 0.50 (55%) in r²SCAN+rVV10, 0.35 (39%) in optB88-vdW and 0.16 (18%) in RPBE. On average rev-vdW-DF2 put the 7 from the gas 0.56 eV (77%) too low, the 5 splittings on the surface 0.29 eV (31%) too low and the 3 recombinations 0.28 eV (22%) too high. In rev-vdW-DF2, 29 differences between them of over 0.2 eV (0.87 on average) were 58% off, and 86% had the right sign. So rev-vdW-DF2 missed our pass mark (0.2 eV and 25%, with differences under 50% off and 85% right in sign). RPBE met it. Trends between faces are barely tested. No measured case had a halogen, a precursor or a large ligand, or was on Mo or a silicide.", "In all 26 whole reactions that were checked against tabulated enthalpies (of metal halides, carbonyls and RuO₄), all four methods put the way from the gaseous precursor to the film too far uphill, by a mean 1.6 to 1.9 eV a molecule (47% to 57% of the mean size). Their spread doesn't show this error, and how it's shared among the steps is unknown.", "A random 162 steps were searched again on PET-MAD alone, about three times as hard and from another seed. In rev-vdW-DF2 its top was over 0.1 eV lower (about 14% of a typical barrier) in 24, and that much higher in 11. Only 10 of the lower ones were converged saddles that lead to the products, and those were at most 0.5 eV lower.", "As a test of the program alone, VASP made r²SCAN+rVV10 single points on the same structures for 1099 steps of smaller fragments without spin. Its barriers differed from our DFT code's by a mean 0.004 eV (0.6% of their mean size), and by at most 0.03."], "outcome": "The top is a saddle that was converged on DFT's forces, with a negative curvature along its mode. DFT relaxations from its two sides gave the structures before and after it. Those could stop at 0.05 eV/Å, so either may be a shelf and no true minimum.", "top_above_the_reactants_eV": {"rev-vdW-DF2": 1.0, "r²SCAN+rVV10": 1.0, "optB88-vdW": 0.97, "RPBE": 1.03, "range": "0.06 eV, 6% of their mean size (0.03 eV without RPBE)"}, "reaction_energy_eV": {"rev-vdW-DF2": 0.59, "r²SCAN+rVV10": 0.5, "optB88-vdW": 0.55, "RPBE": 0.57, "range": "0.09 eV, 16% of their mean size (0.09 eV without RPBE)", "signs": "agree"}, "rates": {"about": "By transition-state theory, at kT/h over the highest in free energy of the top and the two sides, with no tunnelling, diffusion or count of equivalent paths. Where two fragments meet, a constant is per site, and is to be multiplied by both coverages. The adsorbate's atoms vibrate harmonically on a rigid slab, with imaginary modes and those under 50 cm⁻¹ raised to that, which understates the entropy of what is loosely bound.", "°C": [200, 300, 400], "forward": {"rev-vdW-DF2_zero_point_change_to_the_top_eV": -0.03, "rev-vdW-DF2_prefactor_over_the_top_at_300_°C_per_s": "3.3e+12", "log10_rate_constant_per_s": {"rev-vdW-DF2": [2.2, 4.0, 5.3], "r²SCAN+rVV10": [2.2, 4.1, 5.3], "optB88-vdW": [2.5, 4.3, 5.5], "RPBE": [1.9, 3.7, 5.1], "range": [0.6, 0.6, 0.4], "range_without_RPBE": [0.3, 0.3, 0.2]}}, "backward": {"rev-vdW-DF2_zero_point_change_to_the_top_eV": -0.03, "rev-vdW-DF2_prefactor_over_the_top_at_300_°C_per_s": "8.1e+12", "log10_rate_constant_per_s": {"rev-vdW-DF2": [8.8, 9.6, 10.1], "r²SCAN+rVV10": [8.0, 8.9, 9.5], "optB88-vdW": [8.8, 9.5, 10.1], "RPBE": [8.3, 9.1, 9.7], "range": [0.8, 0.7, 0.6], "range_without_RPBE": [0.8, 0.7, 0.6]}}}, "in_rev-vdW-DF2": {"apart": {"Hf(NH2)CpCl*": "Hf to 4 Hf and 1 N; Cl to 1 Hf; N to 1 Hf", "HfCpCl*": "Hf to 4 Hf and 1 N; C to 1 Hf; Cl to 1 Hf", "NH2*": "N to 2 Hf"}, "along_the_path": {"before": {"eV_against_the_top_on_the_structures_mesh": -0.95, "parting_Hf1–N13_Å": 2.23, "bonded": "Hf to 4 Hf and 1 N; Cl to 1 Hf; N to 1 Hf"}, "top": {"eV_against_the_top_on_the_structures_mesh": 0.0, "parting_Hf1–N13_Å": 3.14, "bonded": "Hf to 4 Hf and 1 N; C to 1 Hf; Cl to 1 Hf; N to 1 Hf"}, "after": {"eV_against_the_top_on_the_structures_mesh": -0.41, "parting_Hf1–N13_Å": 3.89, "bonded": "Hf to 4 Hf and 1 N; C to 1 Hf; Cl to 1 Hf; N to 2 Hf"}}, "at_the_top": {"bonds_to_the_slab_Å": {"Hf1–N(s)": [2.16], "Hf1–Hf(s)": [3.1, 3.11, 3.19, 3.22], "C2–Hf(s)": [2.74], "Cl12–Hf(s)": [2.63], "N13–Hf(s)": [2.21]}, "own_bonds_Å": {"Hf1–C2": 2.4, "Hf1–C4": 2.46, "C2–C4": 1.44, "Hf1–C6": 2.52, "C4–C6": 1.42, "Hf1–C8": 2.51, "C6–C8": 1.42, "Hf1–C10": 2.44, "C2–C10": 1.44, "C8–C10": 1.42, "Hf1–Cl12": 2.51}, "bader_charge_e": -0.72, "bader_charges_e": {"Hf1": 1.38, "C2": -0.32, "C4": -0.16, "C6": -0.14, "C8": -0.14, "C10": -0.17, "Cl12": -0.74, "N13": -1.28}, "work_function_eV": {"clean": 2.87, "with_it": 3.06}, "d_band_centre_of_the_bonded_atoms_when_clean_eV": 1.44, "largest_move_of_a_slab_atom_Å": 0.2, "wavenumbers_cm-1": "222i 49 66 79 82 100 106 137 178 200 253 260 266 304 419 496 562 579 583 638 729 744 767 794 820 857 860 958 979 1033 1049 1087 1224 1312 1347 1394 1403 1492 2945 3119 3131 3139 3152 3357 3453", "structure_Å": "Hf1 0.00 0.00 2.13; C2 2.01 -1.18 2.69; H3 2.86 -1.59 2.11; C4 0.95 -1.98 3.25; H5 0.69 -2.99 2.96; C6 0.36 -1.23 4.30; H7 -0.50 -1.53 4.89; C8 1.04 0.02 4.41; H9 0.80 0.82 5.11; C10 2.06 0.06 3.43; H11 2.78 0.86 3.27; Cl12 -2.21 1.12 2.58; N13 0.52 3.09 1.99; H14 -0.38 3.03 2.47; H15 1.23 3.31 2.70; Hf(s) 2.02 -0.92 -0.04; Hf(s) -1.07 -2.01 0.00; Hf(s) 1.01 2.20 0.04; Hf(s) -2.10 1.10 -0.05; N(s) -0.05 0.13 -0.02"}}, "run_times": ["a search for a fragment's poses with the learned potential PET-MAD (95 atoms): 934 s on 16 vCPUs (Intel Xeon).", "a search for a step's saddles with the learned potential PET-MAD (95 atoms): 637 s on 16 vCPUs (Intel Xeon).", "rev-vdW-DF2 search for a saddle and its ends in our DFT code, with the learned potential PET-MAD choosing the steps (95 atoms): 1,068 s on 16 vCPUs (Intel Xeon).", "rev-vdW-DF2 relaxation of a slab in our DFT code (80 atoms): 41 s on 16 vCPUs (AMD EPYC).", "rev-vdW-DF2 single point on a slab in our DFT code, with a search for lower electronic states, 3 runs (80 to 95 atoms): 50 to 641 s each on 16 vCPUs (AMD EPYC, Intel Xeon).", "r²SCAN+rVV10 single point on a slab in our DFT code, with a search for lower electronic states, 2 runs (80 to 95 atoms): 185 to 264 s each on 16 vCPUs (AMD EPYC).", "optB88-vdW single point on a slab in our DFT code, with a search for lower electronic states, 2 runs (80 to 95 atoms): 68 to 124 s each on 16 vCPUs (AMD EPYC, Intel Xeon).", "RPBE single point on a slab in our DFT code, with a search for lower electronic states, 2 runs (80 to 95 atoms): 60 to 84 s each on 16 vCPUs (AMD EPYC, Intel Xeon).", "searches for saddles and their ends with a learned potential, and not DFT (95 atoms): 23 s on one shared H100.", "rev-vdW-DF2 force constants of an adsorbate by finite differences in our DFT code, 3 runs (95 atoms): 1,129 to 1,172 s each on 16 vCPUs (Intel Xeon)."]}